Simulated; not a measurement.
{"formula": "Hg2SeBrCl", "space_group": "C2/m", "property": "band gap", "method": {"name": "HSE06, without phonons or spin–orbit coupling, but for the values that name the coupling", "program": "dft", "known_error": "In our tests on 150 semiconductors to which it gave 1 to 4 eV, HSE06 missed the measured gap by 0.3 eV on average, and was up to about 1 eV too narrow in ionic ones."}, "notes": ["The change that spin–orbit coupling makes to the gap is from HSE06 made self-consistent with it.", "Coordinates of k are in the reciprocal axes of the conventional cell."], "values": {"band_gap_eV": 2.27, "gap_type": "indirect", "valence_top_at": "zone-boundary point k = (1, 0, 0)", "conduction_bottom_at": "Γ", "least_direct_gap_eV": 2.5, "least_direct_gap_at": "Γ", "band_gap_with_spin_orbit_eV": 2.24, "least_direct_gap_with_spin_orbit_eV": 2.47}, "structure": {"cell": {"a": 13.376, "b": 4.423, "c": 10.617, "beta": 110.63}, "sites": [["Hg", "4i", 0.0699, 0, 0.3651], ["Hg", "4i", 0.3492, 0, 0.153], ["Se", "4i", 0.454, 0, 0.769], ["Br", "4i", 0.1685, 0, 0.6292], ["Cl", "4i", 0.1599, 0, 0.0545]], "relaxed_in": "r²SCAN+rVV10", "starting_structure": "a calculated one from the Alexandria database"}, "ground_state": {"method": "r²SCAN+rVV10", "program": "dft", "energy_above_hull_meV_per_atom": 56, "band_gap_eV": 1.67, "band_gap_with_spin_orbit_eV": 1.65, "magnetic_order": "none"}, "run_times": {"this_property": ["HSE06 single point with band energies (10 atoms, 30 k-points, bands at 3 k-points): 17 s on 16 vCPUs (Intel Xeon).", "HSE06 single point (10 atoms, 16 k-points): 11 s on 16 vCPUs (Intel Xeon).", "HSE06+SOC single point (10 atoms, 16 k-points): 80 s on 16 vCPUs (Intel Xeon).", "Together these used 29 vCPU-minutes."]}}